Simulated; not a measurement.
{"formula": "BaWN3", "space_group": "P1", "property": "electric field gradients and quadrupole couplings", "method": {"name": "r²SCAN", "program": "dft", "known_error": "In our tests on 74 crystals, 83 quadrupole couplings of various elements lay typically 10% from the measured ones, and within 25% four times in five, though small ones can be far off."}, "notes": ["The gradients are for atoms at rest. Vzz is the tensor's principal value of largest size. A coupling is the size of eQVzz/h, for the isotope's tabulated quadrupole moment Q (Stone, IAEA, INDC(NDS)-0833, 2021). A site's number counts its element's sites in the structure's order.", "Spin–orbit coupling is left out, which can move the gradients at and beside W. In our tests it moved some heavy elements' by next to nothing, and Bi's in Bi₂Se₃ by over half.", "We haven't compared a gradient at W1 and W2 with measurement, so the known error doesn't cover it.", "The remaining notes are on the crystal's structure and ground state.", "The gap in r²SCAN is typically 20 to 30% too narrow, by our tests.", "With spin–orbit coupling a gap in r²SCAN is usually too narrow, so it needn't be nearer the real one than the gap without."], "caution": "Some of these results are doubtful; see the notes after them.", "structure": {"cell": {"a": 5.654, "b": 6.469, "c": 6.652, "alpha": 61.06, "beta": 67.77, "gamma": 68.44}, "sites": [["Ba", "1a", 0, 0, 0], ["Ba", "1a", 0.3891, 0.6183, 0.5588], ["W", "1a", 0.3105, 0.2619, 0.2344], ["W", "1a", 0.7438, 0.0398, 0.5669], ["N", "1a", 0.0732, 0.098, 0.5161], ["N", "1a", 0.1754, 0.5461, 0.0348], ["N", "1a", 0.4619, 0.0434, 0.0788], ["N", "1a", 0.5478, 0.0792, 0.8487], ["N", "1a", 0.5794, 0.2886, 0.3204], ["N", "1a", 0.8224, 0.7574, 0.5423]], "relaxed_in": "r²SCAN", "starting_structure": "a calculated one from the Alexandria database"}, "values": {"sites": {"Ba1": {"Vzz_1e21_V_per_m2": 7.81, "asymmetry": 0.58, "isotope": "137Ba", "quadrupole_coupling_size_MHz": 44.6, "highest_NQR_line_MHz": 23.5}, "Ba2": {"Vzz_1e21_V_per_m2": -5.11, "asymmetry": 0.33, "isotope": "137Ba", "quadrupole_coupling_size_MHz": 29.2, "highest_NQR_line_MHz": 14.8}, "W1": {"Vzz_1e21_V_per_m2": 13.7, "asymmetry": 0.53}, "W2": {"Vzz_1e21_V_per_m2": -23.5, "asymmetry": 0.81}, "N1": {"Vzz_1e21_V_per_m2": -1.47, "asymmetry": 0.22, "Vzz_axis": "at 50° to its shortest bond (to W)", "isotope": "14N", "quadrupole_coupling_size_MHz": 0.728, "highest_NQR_line_MHz": 0.586}, "N2": {"Vzz_1e21_V_per_m2": -4.05, "asymmetry": 0.69, "Vzz_axis": "towards a neighbouring W", "isotope": "14N", "quadrupole_coupling_size_MHz": 2.0, "highest_NQR_line_MHz": 1.85}, "N3": {"Vzz_1e21_V_per_m2": 6.56, "asymmetry": 0.36, "Vzz_axis": "towards a neighbouring N", "isotope": "14N", "quadrupole_coupling_size_MHz": 3.24, "highest_NQR_line_MHz": 2.72}, "N4": {"Vzz_1e21_V_per_m2": 5.83, "asymmetry": 0.42, "Vzz_axis": "towards a neighbouring N", "isotope": "14N", "quadrupole_coupling_size_MHz": 2.88, "highest_NQR_line_MHz": 2.46}, "N5": {"Vzz_1e21_V_per_m2": 1.71, "asymmetry": 0.64, "Vzz_axis": "at 78° to its shortest bond (to W)", "isotope": "14N", "quadrupole_coupling_size_MHz": 0.844, "highest_NQR_line_MHz": 0.768}, "N6": {"Vzz_1e21_V_per_m2": -4.41, "asymmetry": 0.14, "Vzz_axis": "towards a neighbouring W", "isotope": "14N", "quadrupole_coupling_size_MHz": 2.18, "highest_NQR_line_MHz": 1.71}}}, "ground_state": {"method": "r²SCAN", "program": "dft", "energy_above_hull_meV_per_atom": 85, "magnetic_order": "none"}, "notes_on_the_results": {"notes": ["By Löwdin's projections, N3's p orbital along the axis of Vzz holds 1.11 electrons, and the two across it 1.44 each on average; N4's p orbital along the axis of Vzz holds 1.13 electrons, and the two across it 1.45 each on average; N6's p orbital along the axis of Vzz holds 1.42 electrons, and the two across it 1.32 each on average. These counts move charge from anions to cations, so they compare only between sites with like neighbours, and to about 0.03 electron. In our tests such counts followed large changes of a gradient, but not always those of about 10%.", "Where the asymmetry is near 1, Vzz's sign and axis say little.", "The remaining notes are on the crystal's structure and ground state.", "Another structure of this formula, one from the Materials Project in space group P2_1/c, lies 48 meV per atom below the crystal."]}, "run_times": {"this_property": ["r²SCAN single point with electric field gradients (10 atoms, 216 k-points): 12 s on 16 vCPUs (Intel Xeon).", "r²SCAN single point (10 atoms, 216 k-points): 14 s on 16 vCPUs (Intel Xeon).", "Together these used 6.9 vCPU-minutes."]}}